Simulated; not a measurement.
{"material": "amorphous Zn₃₅In₃₃Ga₃₂ oxide", "nominal_atomic_percent": {"Ga": 13.76, "In": 14.19, "O": 56.99, "Zn": 15.05}, "how_its_cells_were_made": "The learned potential PET-MAD-S 1.6 cooled 6 melts of about 100 atoms (starting temperature 2900 to 3600 K) at 64 to 220 K/ps, with its pressure corrected to DFT's, to 45% of their starting temperature, and then to 300 K in a few ps. VASP, in r²SCAN+rVV10 without spin, then relaxed each glass's atoms and volume at 0 K. Springs kept the hot anions from pairing. So fast a quench leaves more disorder than a real glass has, and the composition may really crystallise or unmix.", "cell": "Number 3 of 6. One cell's values scatter about the glass's.", "atoms_in_the_cell": {"Ga": 13, "In": 15, "O": 57, "Zn": 15}, "structure": {"method": "A learned potential's quench, last relaxed in r²SCAN+rVV10 by our DFT code.", "cubic_cell_side_angstrom": 10.809, "positions_angstrom": {"Ga": [[3.23, 10.27, 8.42], [9.91, 7.5, 5.38], [5.27, 5.37, 5.18], [9.29, 7.88, 0.22], [1.29, 8.11, 7.7], [0.12, 6.69, 2.75], [10.08, 3.53, 2.6], [6.82, 6.1, 9.17], [10.22, 2.22, 10.55], [3.97, 10.48, 4.94], [1.99, 1.01, 0.02], [10.44, 4.23, 5.44], [7.5, 10.67, 10.16]], "In": [[4.72, 7.75, 7.09], [7.35, 3.0, 4.67], [8.37, 2.84, 8.14], [1.91, 7.22, 0.08], [10.44, 10.73, 8.62], [7.35, 6.27, 2.86], [8.28, 8.54, 8.02], [3.63, 7.25, 3.45], [2.57, 5.15, 6.59], [1.95, 1.79, 6.31], [6.46, 0.09, 2.2], [6.82, 0.3, 6.99], [10.27, 5.56, 8.54], [4.84, 5.07, 0.79], [5.17, 3.57, 7.7]], "O": [[1.47, 9.71, 8.64], [10.62, 8.32, 3.67], [1.39, 2.79, 10.54], [1.06, 3.19, 2.62], [5.24, 7.36, 5.03], [3.48, 5.42, 4.66], [1.38, 3.69, 5.36], [8.81, 1.23, 9.46], [0.11, 1.54, 7.35], [3.47, 0.7, 9.77], [4.6, 3.64, 9.9], [9.32, 6.93, 7.13], [8.07, 1.81, 6.21], [8.61, 6.46, 9.88], [2.81, 9.13, 4.12], [6.73, 7.19, 7.64], [4.16, 8.75, 8.83], [0.24, 0.53, 10.56], [9.42, 3.18, 4.26], [9.71, 5.29, 2.13], [8.15, 7.64, 4.61], [5.55, 6.59, 10.31], [6.53, 9.57, 0.57], [5.28, 6.34, 2.51], [7.73, 10.31, 3.72], [6.41, 2.14, 3.02], [3.11, 0.01, 6.67], [6.6, 1.31, 0.35], [1.27, 4.79, 8.11], [3.28, 1.4, 4.46], [5.38, 3.39, 5.39], [9.59, 3.85, 9.75], [2.43, 0.62, 1.73], [1.9, 6.23, 2.63], [7.14, 5.16, 4.72], [9.26, 2.51, 1.33], [0.6, 7.25, 9.19], [6.24, 1.88, 8.25], [5.51, 9.89, 5.96], [4.92, 10.1, 3.27], [6.74, 9.91, 8.66], [10.62, 5.91, 4.68], [9.35, 4.31, 6.9], [4.72, 5.52, 7.02], [3.44, 8.31, 1.0], [3.16, 3.11, 7.46], [0.09, 7.53, 1.02], [7.06, 4.7, 1.26], [2.76, 5.35, 0.0], [8.92, 10.25, 7.01], [9.08, 9.31, 9.87], [7.08, 4.56, 8.2], [8.3, 7.77, 1.76], [2.65, 7.29, 6.82], [3.82, 3.73, 2.21], [0.56, 0.61, 4.7], [0.25, 8.67, 6.29]], "Zn": [[7.26, 2.81, 1.34], [5.11, 1.77, 9.99], [3.32, 9.83, 2.15], [4.53, 2.64, 3.63], [5.09, 8.49, 10.61], [7.83, 5.76, 6.5], [6.55, 8.87, 4.61], [2.24, 4.46, 3.59], [9.8, 0.84, 5.81], [8.8, 4.93, 0.39], [1.03, 9.52, 4.74], [8.92, 9.0, 3.15], [1.61, 1.38, 3.27], [2.18, 3.87, 1.13], [2.56, 3.89, 9.28]]}}, "density": {"method": "The volume that VASP's r²SCAN+rVV10 gave after the learned potential's quench.", "known_error": "It was 4% from the measured density (root mean square) in 45 oxide glasses and dense films.", "g_per_cm3": 5.94}, "thermal_conductivity": {"method": "Calculated by the harmonic theory of Allen and Feldman, in r²SCAN+rVV10 without spin, by our plane-wave PAW DFT code. That relaxed the cell's atoms again at its volume, to 0.003 eV/Å, and found its force constants by perturbation theory, at 500 eV and Γ. They were interpolated to 4×4×4 wavevectors, with the long-ranged forces of the Born charges. A mode's diffusivity sums its couplings to the others by the heat flux, and we gave that sum's delta function a Gaussian's standard deviation of 0.98 meV, which is four spacings of the lower half of the modes. The modes have Bose–Einstein statistics, and the structure is frozen at every temperature. Anharmonicity, the long free paths of sound waves, any electrons' heat and a film's interfaces are left out.", "known_error": "It usually reads low, and it failed its check on films. For about 55 bulk oxide glasses at room temperature, it gave a median 0.8 of the measured value, and 0.65 to 1.1 for eight in ten. About a quarter of those were measured as diffusivities, which we multiplied by our own heat capacities. For 19 oxide and nitride films the median was 0.8 too, but that range was 0.5 to 1.6, and it predicted the changes between one laboratory's films no better than assuming none. In–Zn and In–Ga–Zn oxides read 0.45 to 0.75, and no oxide of Hf or Zr could be checked. Other temperatures are nearly unchecked, and the cold values can be much lower still, as Si₃N₄'s was at 100 K.", "at_300_k_w_per_m_k": 0.796, "along_x_y_and_z_at_300_k_w_per_m_k": [0.814, 0.753, 0.821], "by_temperature_w_per_m_k": {"100 K": 0.46, "150 K": 0.599, "200 K": 0.691, "250 K": 0.753, "300 K": 0.796, "400 K": 0.847, "500 K": 0.875, "600 K": 0.891}}, "dielectric_response": {"method": "Perturbation theory in r²SCAN+rVV10 by our DFT code, on a shifted 2×2×2 mesh, with the ions' part from the harmonic modes at Γ. One soft mode can dominate that part in a cell.", "known_error": "These weren't themselves checked against measurements. In 356 oxide cells both constants were a median 2% above those of a method in VASP, whose static constant erred by about 25% against measured oxides. That one was 1.6 to 1.8 times too high for five of nine films with much La or Zr, and only 0.4 to 0.6 of the four highest measured constants, those of Nb₂O₅, SrTa₂O₆, LaLuO₃ and a bismuth borate.", "electronic_dielectric_constant": 4.15, "static_dielectric_constant": 12.6, "mean_born_charges_e": {"Ga": 2.9, "In": 3.22, "O": -2.06, "Zn": 2.1}}, "notes_on_the_results": {"remarks": ["1 of the 6 melts showed Bragg peaks at first, and ended amorphous only when cooled again, faster."]}, "run_times": ["r²SCAN+rVV10 relaxation, perturbation theory with a field and Allen–Feldman sums in our DFT code (100 atoms): 688 s on 16 vCPUs (AMD EPYC)."]}